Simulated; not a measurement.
{"formula": "CaWO4·2H2O", "space_group": "C2/c", "property": "electric field gradients and quadrupole couplings", "method": {"name": "r²SCAN+rVV10", "program": "dft", "known_error": "In our tests on 74 crystals, 83 quadrupole couplings of various elements lay typically 10% from the measured ones, and within 25% four times in five, though small ones can be far off."}, "notes": ["The gradients are for atoms at rest. Vzz is the tensor's principal value of largest size. A coupling is the size of eQVzz/h, for the isotope's tabulated quadrupole moment Q (Stone, IAEA, INDC(NDS)-0833, 2021). A site's number counts its element's sites in the structure's order.", "Spin–orbit coupling is left out, which can move the gradients at and beside W. In our tests it moved some heavy elements' by next to nothing, and Bi's in Bi₂Se₃ by over half.", "We haven't compared a gradient at W with measurement, so the known error doesn't cover it.", "Our tests had no ²H. Where water or a CH₃, NH₃ or NH₄ group turns, a measured coupling is an average, and can be far smaller.", "The remaining notes are on the crystal's structure and ground state.", "In a wide-gap oxide of Ti, V, Nb, Ta, Mo or W, the gap in r²SCAN+rVV10 is typically 0 to 15% below the measured edge of absorption, by our tests."], "values": {"sites": {"Ca": {"Vzz_1e21_V_per_m2": 4.07, "asymmetry": 0.42, "isotope": "43Ca", "quadrupole_coupling_size_MHz": 4.02, "highest_NQR_line_MHz": 0.845}, "W": {"Vzz_1e21_V_per_m2": -8.74, "asymmetry": 0.77}, "O1": {"Vzz_1e21_V_per_m2": 1.71, "asymmetry": 0.28, "Vzz_axis": "towards a neighbouring W", "isotope": "17O", "quadrupole_coupling_size_MHz": 1.06, "highest_NQR_line_MHz": 0.312}, "O2": {"Vzz_1e21_V_per_m2": -13.8, "asymmetry": 0.76, "Vzz_axis": "at 89° to the line to its nearest atom, an H", "isotope": "17O", "quadrupole_coupling_size_MHz": 8.54, "highest_NQR_line_MHz": 2.35}, "O3": {"Vzz_1e21_V_per_m2": -1.16, "asymmetry": 0.37, "Vzz_axis": "at 47° to the line to its nearest atom, an H", "isotope": "17O", "quadrupole_coupling_size_MHz": 0.721, "highest_NQR_line_MHz": 0.211}, "H1": {"Vzz_1e21_V_per_m2": 3.48, "asymmetry": 0.14, "isotope": "2H", "quadrupole_coupling_size_MHz": 0.241, "highest_NQR_line_MHz": 0.189}, "H2": {"Vzz_1e21_V_per_m2": 3.51, "asymmetry": 0.14, "isotope": "2H", "quadrupole_coupling_size_MHz": 0.243, "highest_NQR_line_MHz": 0.191}}}, "structure": {"cell": {"a": 6.917, "b": 15.512, "c": 6.103, "beta": 121.79}, "sites": [["Ca", "4e", 0, 0.1811, 0.25], ["W", "4e", 0, 0.6651, 0.25], ["O", "8f", 0.1192, 0.2686, 0.6104], ["O", "8f", 0.2086, 0.0715, 0.5366], ["O", "8f", 0.2746, 0.1007, 0.0164], ["H", "8f", 0.221, 0.0091, 0.5222], ["H", "8f", 0.2364, 0.0812, 0.7095]], "relaxed_in": "r²SCAN+rVV10", "starting_structure": "a calculated one from the Open Quantum Materials Database"}, "ground_state": {"method": "r²SCAN+rVV10", "program": "dft", "energy_above_hull_meV_per_atom": 56, "magnetic_order": "none"}, "notes_on_the_results": {"notes": ["By Löwdin's projections, O1's p orbital along the axis of Vzz holds 1.57 electrons, and the two across it 1.67 each on average; O2's p orbital along the axis of Vzz holds 1.94 electrons, and the two across it 1.57 each on average; O3's p orbital along the axis of Vzz holds 1.66 electrons, and the two across it 1.60 each on average. These counts move charge from anions to cations, so they compare only between sites with like neighbours, and to about 0.03 electron. In our tests such counts followed large changes of a gradient, but not always those of about 10%."]}, "run_times": {"this_property": ["r²SCAN+rVV10 single point with electric field gradients (24 atoms, 144 k-points): 17 s on 16 vCPUs (Intel Xeon).", "r²SCAN+rVV10 single point (24 atoms, 144 k-points): 21 s on 16 vCPUs (Intel Xeon).", "Together these used 10 vCPU-minutes."]}}